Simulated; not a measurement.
{"formula": "Y2CoPt3Ge4", "space_group": "P-4m2", "property": "relaxed structure and formation energy", "method": {"name": "r²SCAN", "program": "dft", "known_error": "On magnetic metals in our tests, it missed measured formation enthalpies by 0.08 eV per atom and volumes by 2% on average. Its competing phases and elements may have used any of our builds. Put on one zero, their energies agreed within 0.13 meV per atom in nine of ten, but about one magnetic run in fifty ended in another state."}, "notes": ["A learned potential took the relaxation's first steps, and DFT finished it. No distortion of lower symmetry was looked for, except any that an order of spins or orbitals brings, so the crystal may be unstable against one.", "The values with spin–orbit coupling rest on a further run, with no atom moved and the spins started along c. All the others leave it out.", "The hull is built from a list of measured and predicted phases of these elements, in the same method. Most of those were relaxed by a learned potential and then loosely by DFT, which in a few left the potential's cell as it was.", "In our tests the cohesive energies of 22 transition metals missed by 0.4 eV per atom on average, and a compound carries its elements' errors in proportion.", "The states at the Fermi level are averaged over about 0.1 eV.", "A label such as Pt1 counts that element's sites, in the structure's order.", "The formation energy is relative to hcp Y (ferromagnetic in r²SCAN, unlike the real metal; the moments lower that metal by about 40 meV per Y atom), ferromagnetic fcc Co (lower in r²SCAN than its usual form), fcc Pt and diamond Ge.", "Our list of phases has no other structure of this formula, so none was compared.", "r²SCAN puts the magnetic metals Cr, Fe and Co too low in energy beside many of their compounds, so one that has been made can seem unstable, most of all where that element is among its competing phases. In our tests, the formation energies of CoSb, Co₂P, Zr₂Co, HfCo₂, FeGe, FeSi and Cr₃Si lay about 0.1 to 0.2 eV per atom above measured ones, but those of Pt's alloys with Cr or Fe (CrPt₃, FePt, FePt₃ and Fe₃Pt) lay about as far below.", "r²SCAN can give a metal moments that are too large, or that the real one lacks, and can choose the wrong order."], "structure": {"cell": {"a": 4.168, "c": 10.313}, "sites": [["Y", "2g", 0, 0.5, 0.2394], ["Co", "1a", 0, 0, 0], ["Pt", "1b", 0.5, 0.5, 0], ["Pt", "2g", 0, 0.5, 0.6352], ["Ge", "1c", 0.5, 0.5, 0.5], ["Ge", "1d", 0, 0, 0.5], ["Ge", "2g", 0, 0.5, 0.8727]], "relaxed_in": "r²SCAN", "before_relaxation": {"source": "a calculated one from the Alexandria database", "space_group": "P-4m2", "cell": {"a": 4.128, "c": 10.685}, "sites": [["Y", "2g", 0, 0.5, 0.2377], ["Co", "1a", 0, 0, 0], ["Pt", "1b", 0.5, 0.5, 0], ["Pt", "2g", 0, 0.5, 0.6433], ["Ge", "1c", 0.5, 0.5, 0.5], ["Ge", "1d", 0, 0, 0.5], ["Ge", "2g", 0, 0.5, 0.8732]]}}, "values": {"formation_energy_eV_per_atom": -0.854, "energy_above_hull_meV_per_atom": 13, "cohesive_energy_eV_per_atom": 5.41, "band_gap_eV": 0.0, "states_at_fermi_level_per_eV_per_atom": 0.44, "unenhanced_sommerfeld_coefficient_mJ_per_K2_per_mol_of_atoms": 1.04, "density_g_per_cm3": 10.31, "volume_Å3_per_atom": 17.92, "magnetic_order": "antiferromagnetic", "kind_of_order_is_decided_in_this_method": true, "net_moment_μB_per_formula_unit": 0.0, "formation_energy_with_spin_orbit_eV_per_atom": -0.845, "band_gap_with_spin_orbit_eV": 0.0, "states_at_fermi_level_with_spin_orbit_per_eV_per_atom": 0.45, "dimensions_of_bonding": 3, "is_polar": false, "nearest_neighbours_Å": {"Pt–Ge": 2.45, "Co–Ge": 2.46, "Y–Ge": 3.17}, "neighbours": {"Y": "8 Ge (4 at 3.17 and 4 at 3.40 Å), 6 Pt (4 at 3.22 and 2 at 3.23 Å) and 2 Co at 3.23 Å [1 more Ge at 3.78 Å]", "Co": "4 Ge at 2.46 Å, 4 Pt at 2.95 Å and 4 Y at 3.23 Å", "Pt1": "4 Ge at 2.46 Å, 4 Co at 2.95 Å and 4 Y at 3.23 Å", "Pt2": "5 Ge (1 at 2.45 and 4 at 2.51 Å) and 4 Y at 3.22 Å", "Ge1 and Ge2": "4 Pt at 2.51 Å, 4 Ge at 2.95 Å and 4 Y at 3.40 Å [distorted cuboctahedron]", "Ge3": "3 Pt (1 at 2.45 and 2 at 2.46 Å), 2 Co at 2.46 Å and 4 Y at 3.17 Å [1 more Y at 3.78 Å]"}, "lowest_mixture_of_other_formulas": [{"formula": "YPt2Ge2", "space_group": "P2_1/c", "share_of_atoms": 0.5, "formation_energy_eV_per_atom": -0.951, "structure_is_by_analogy": true}, {"formula": "YPtGe", "space_group": "Pmmn", "share_of_atoms": 0.3, "formation_energy_eV_per_atom": -1.237, "structure_is_by_analogy": true}, {"formula": "CoGe", "space_group": "Pnma", "share_of_atoms": 0.2, "formation_energy_eV_per_atom": -0.104, "structure_is_by_analogy": true}], "energy_above_that_mixture_meV_per_atom": 13}, "run_times": {"relaxation_and_ground_state": ["The learned potential PET-OMat, first guess at the structure, which DFT may not use (10 atoms): 12 s on 4 vCPUs (AMD EPYC).", "r²SCAN single point, 5 runs (10 atoms): from 13 s (256 k-points, light settings) to 42 s (486 k-points, spin-polarised) on 4 vCPUs (AMD EPYC), summing to 2.0 min.", "r²SCAN single point, 7 runs (spin-polarised): from 16 s (20 atoms, 128 k-points, light settings) to 44 s (40 atoms, 81 k-points, light settings) on 16 vCPUs (AMD EPYC), summing to 3.1 min.", "r²SCAN relaxation, 4 runs (spin-polarised): from 25 s (10 atoms, 486 k-points, 4 steps) to 61 s (20 atoms, 294 k-points, 4 steps) on 16 vCPUs (AMD EPYC), summing to 2.6 min.", "r²SCAN single point with band energies (20 atoms, 294 k-points, bands at 72 k-points, spin-polarised): 71 s on 16 vCPUs (AMD EPYC).", "r²SCAN single point with density of states (20 atoms, 75 k-points, 600-point k-mesh for the density of states, spin-polarised): 45 s on 16 vCPUs (AMD EPYC).", "r²SCAN+SOC single point with density of states (20 atoms, 75 k-points, 600-point k-mesh for the density of states): 97 s on 16 vCPUs (AMD EPYC).", "Together these used 2.6 vCPU-hours."]}}